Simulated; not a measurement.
{"what": "The least recoil energy that knocks SiHF off a surface, as in sputtering and in the ion step of plasma atomic layer etching", "surface": "Si(100)-(2×1), with one H on each dimer atom, then modified (added HF: 1 in the cell, or 0.8 per nm²)", "kick": "It's given to the group SiHF, led by its Si, along the outward normal. All its atoms get the same velocity, whereas a real collision usually hits one. Of a recoil of the Si alone, only 58% would be the motion of the group as a whole, so its threshold could be quite different.", "series": "Other records change the material, its ending, the modifier, its coverage, the kicked atoms or the angle.", "method": "Born–Oppenheimer molecular dynamics in plane-wave PAW DFT, with r²SCAN in VASP, a cutoff of 400 eV and no dipole correction. It has a shifted 2×2 mesh, Gaussian smearing of 0.08 eV, whose free energy it follows, and the PAW files F, H and Si.", "search": "The kicked atoms are given one common velocity, and the rest start still, at 0 K. Velocity Verlet moves them on VASP's forces, with no thermostat and a time step that keeps each move under about 0.1 Å. As bonds stretch, the electrons are solved again from spin-polarised starts, and a lower state is taken. A trial near the threshold then goes back to about where that state became the lower. The energy that it still gains is added to the outward motion of the kicked atoms and their ligands. A trial ends once the leading atom has turned back, or has come clear, with whatever it carries, by 2.5 Å more than the covalent radii's sum and at least 4 Å, or by 0.8 Å less once it's over the whole slab and pulled by under 0.2 eV/Å. One that does neither in 1.6 ps or 700 steps, or that nears the slab's next image, counts as not leaving. One that is clear counts as leaving if it has energy to spare. That is its kinetic energy along the normal, less the binding that remains and the numerical drift of the total energy, of which a hot molecule, or one with atoms that weren't kicked, is charged only its rise's share. The binding comes from the slab and the fragment calculated apart, each neutral and as it stands. Kicks are tried until one that takes it off and one that doesn't lie within 6%. That assumes that a stronger kick never does less, which can fail where the atom runs into others or can take them with it. Where that seemed likely, a weaker kick was tried too.", "limits": "This is one site and one direction, and counts only the first flight. What leaves is taken to be neutral, and the electrons stay in their lowest state that was found. Their total spin is free to change, which a real flight may be too quick for, and would then cost more. There are no vibrations, which would spread the threshold, and no spin–orbit coupling, which would lower it for a heavy open-shell atom. It isn't the ion energy at which sputtering begins, since an ion passes on only part of its energy, and that has to be turned outwards.", "check_against_measurements": "Three thresholds in r²SCAN were checked against electron-beam damage. A threshold's largest part is the energy to free an atom, which was checked by 24 elements' cohesive energies, without zero-point or spin–orbit terms. In r²SCAN those are a mean of 0.36 eV (6%) off, and the differences between elements 0.51 eV (25%), of which 94% have the right sign. The three thresholds meet the marks that were set beforehand, but those differences miss theirs, of 20%, so a comparison between elemental solids is rough. Si's own cohesive energy is 4.67 eV, 0.2% over its sublimation enthalpy at 298 K (CODATA, 1989). Its bonds to other elements weren't checked.", "slab": "FH₂₅Si₅₆, over 118 Å². The slab was cut from the bulk crystal, with 7 atomic layers and an H-capped back. The lowest 2 layers and their H are held. Of the surface before its modification: This is the flat monohydride, whereas a wafer that was last cleaned in HF is rougher and richer in H. The modified layer is the lowest, in r²SCAN+rVV10 in our DFT code, of those that learned potentials proposed after 3,986 trial structures. A plasma leaves a layer that is less ordered, and often thicker. Its lattice is r²SCAN+rVV10's, from our DFT code. Its free atoms were relaxed in r²SCAN in VASP, to a largest force of 0.04 eV/Å.", "threshold_in_r²SCAN": {"eV": 5.97, "between_eV": [5.815, 6.135], "found": "as the middle of those two kicks, to within 2.7%", "the_Si_leaves_just_above_it_as": "SiHF", "ratio_to_the_frozen_removal_energy": 1.34}, "the_kicked_atoms": {"about": "In r²SCAN, before the kick. Bonds are judged by distance, up to 1.25 times the covalent radii's sum, but none is counted between a compound's cations, and only one for an H on a non-metal. Bader's charges scatter by about 0.1 e between like atoms, and divide a bond between the host's own atoms unreliably.", "kicked_mass_Da": 48.1, "depth_of_the_Si_under_the_highest_atom_Å": 1.34, "bonds_to_the_rest_Å": {"Si–Si": [2.35, 2.35]}, "bonds_within_the_group_Å": {"Si–H": [1.49], "Si–F": [1.62]}, "Bader_charges_e": {"the_kicked_Si": 1.34, "the_whole_group": -0.14, "mean_of_the_atoms_that_hold_it": {"Si": 0.03}}, "the_slab's_gap_on_these_k_points_eV": 1.75}, "frozen_removal_energy": {"about": "The energy to take the kicked atoms far away with every atom frozen, theirs and the slab's, as single points on the r²SCAN structure. The slab and the free atoms are each neutral, and each the lowest that a few starting spins led to. The other methods start from r²SCAN's electronic states, and only rVV10 has long-range dispersion. Nothing relaxes, so it's more than a desorption energy.", "eV": {"r²SCAN": 4.46, "r²SCAN+rVV10": 4.67, "PBEsol": 4.39, "RPBE": 3.7, "HSE06": 4.41}, "the_methods": "agree that it costs energy", "spread_eV": 0.97, "spread_%_of_r²SCAN's": 21.7, "moments_in_r²SCAN_μB": {"free SiHF": 0, "the slab that is left": 0.0}}, "trials_in_r²SCAN": [{"kick_eV": 5.815, "outcome": "the Si turned back", "after_fs": 124, "steps_calculated": 83, "highest_rise_of_the_group's_centre_Å": 2.12, "gained_by_changes_of_spin_state_eV": 0.01, "drift_of_the_total_energy_%_of_the_kick": 0.7}, {"kick_eV": 6.135, "outcome": "SiHF leaves", "after_fs": 208, "steps_calculated": 159, "highest_rise_of_the_group's_centre_Å": 3.46, "kinetic_energy_along_the_normal_eV": 0.18, "binding_that_remains_eV": 0.04, "spare_eV": 0.09, "gained_by_changes_of_spin_state_eV": 0.02, "drift_of_the_total_energy_%_of_the_kick": 0.7}, {"kick_eV": 6.551, "outcome": "SiHF leaves", "after_fs": 135, "steps_calculated": 96, "highest_rise_of_the_group's_centre_Å": 3.5, "kinetic_energy_along_the_normal_eV": 0.86, "binding_that_remains_eV": 0.04, "spare_eV": 0.8, "gained_by_changes_of_spin_state_eV": 0.02, "drift_of_the_total_energy_%_of_the_kick": 0.7}], "the_slowest_flight_that_left": {"about": "In r²SCAN, after the kick of 6.135 eV. The rise, the kinetic energy and the pull are along the normal, for the centre of mass of the kicked atoms with any ligands that hung on them, less any that have broken away. Their moment is that within the PAW spheres, which hold only part of it.", "columns": ["fs", "rise_Å", "kinetic_energy_eV", "the_cell's_potential_energy_eV", "pull_back_eV_per_Å", "moment_μB"], "rows": [[11.8, 0.57, 5.14, 0.96, 2.99, 0.0], [22.3, 1.01, 3.66, 2.22, 3.57, 0.0], [37.3, 1.5, 1.92, 3.63, 3.36, 0.0], [61.3, 2.0, 0.6, 4.93, 1.47, 0.25], [106.3, 2.5, 0.25, 5.44, 0.01, 0.0], [157.3, 3.01, 0.22, 4.48, 0.15, 0.0]], "hardest_pull_eV_per_Å": 3.58, "at_a_rise_of_Å": 1.07, "as_SiHF_comes_clear": {"angle_from_the_normal_deg": 6, "kinetic_energy_of_its_sideways_motion_eV": 0.0, "kinetic_energy_of_its_rotation_and_vibration_eV": 0.2, "kinetic_energy_of_the_slab_eV": 0.72, "largest_move_of_an_atom_of_the_slab_Å": 0.55}}, "tests_of_the_method": {"The frozen removal energy in r²SCAN on a Γ-centred 3×3 mesh": {"eV": 4.46, "difference_eV": 0.0, "difference_%": -0.1}}, "structure": {"about": "In Å, with atoms counted from 0.", "cell": [[10.872, 0.0, 0.0], [0.0, 10.872, 0.0], [0.0, 0.0, 24.4]], "symbols": ["Si", "Si", "Si", "Si", "Si", "Si", "Si", "Si", "Si", "Si", "Si", "Si", "Si", "Si", "Si", "Si", "H", "H", "H", "H", "H", "H", "H", "H", "H", "H", "H", "H", "H", "H", "H", "H", "Si", "Si", "Si", "Si", "Si", "Si", "Si", "Si", "Si", "Si", "Si", "Si", "Si", "Si", "Si", "Si", "Si", "Si", "Si", "Si", "Si", "Si", "Si", "Si", "Si", "Si", "Si", "Si", "Si", "Si", "Si", "Si", "Si", "Si", "Si", "Si", "Si", "Si", "Si", "Si", "H", "H", "H", "H", "H", "H", "H", "H", "F", "H"], "positions": [[5.436, 5.436, 2.928], [8.154, 8.154, 2.928], [5.436, 0.0, 2.928], [8.154, 2.718, 2.928], [0.0, 5.436, 2.928], [2.718, 8.154, 2.928], [0.0, 0.0, 2.928], [2.718, 2.718, 2.928], [9.513, 6.795, 4.287], [1.359, 9.513, 4.287], [9.513, 1.359, 4.287], [1.359, 4.077, 4.287], [4.077, 6.795, 4.287], [6.795, 9.513, 4.287], [4.077, 1.359, 4.287], [6.795, 4.077, 4.287], [4.63, 4.63, 2.006], [6.242, 6.242, 2.006], [7.348, 7.348, 2.006], [8.959, 8.959, 2.006], [4.632, 10.068, 2.0], [6.239, 0.804, 2.0], [7.35, 1.914, 2.0], [8.957, 3.522, 2.0], [0.804, 6.239, 2.0], [10.068, 4.632, 2.0], [3.522, 8.957, 2.0], [1.914, 7.35, 2.0], [0.806, 0.806, 2.006], [10.066, 10.066, 2.006], [1.912, 1.912, 2.006], [3.524, 3.524, 2.006], [8.169, 5.432, 5.643], [0.025, 8.129, 5.644], [8.128, 0.025, 5.644], [10.855, 2.723, 5.643], [2.696, 5.457, 5.641], [5.43, 8.17, 5.643], [2.721, 10.856, 5.643], [5.459, 2.695, 5.641], [1.362, 6.792, 7.081], [4.076, 9.513, 7.04], [1.332, 1.333, 6.961], [4.078, 4.076, 6.915], [6.82, 6.822, 6.961], [9.513, 9.513, 6.915], [6.792, 1.362, 7.084], [9.512, 4.078, 7.04], [-0.004, 5.406, 8.451], [2.749, 8.158, 8.45], [-0.044, -0.039, 8.298], [2.715, 2.714, 8.231], [5.441, 5.439, 8.231], [8.193, 8.198, 8.298], [5.406, -0.01, 8.452], [8.164, 2.748, 8.452], [4.159, 6.718, 9.719], [6.831, 9.469, 9.733], [3.998, 1.432, 9.717], [6.722, 4.157, 9.717], [9.458, 6.828, 9.728], [1.328, 9.567, 9.728], [9.557, 1.323, 9.734], [1.436, 3.996, 9.718], [3.231, 4.924, 10.93], [5.94, 7.65, 10.947], [2.215, 0.51, 10.952], [4.931, 3.224, 10.929], [7.644, 5.94, 10.953], [11.026, 8.001, 11.023], [8.05, 10.975, 11.06], [0.505, 2.214, 10.947], [0.143, 2.597, 12.342], [8.7, 10.325, 12.222], [5.557, 8.012, 12.342], [2.598, 0.142, 12.345], [7.065, 1.089, 11.591], [8.011, 5.557, 12.345], [12.02, 7.006, 11.513], [5.295, 2.859, 12.328], [10.382, 8.648, 12.358], [2.868, 5.287, 12.33]], "held_atoms": [0, 1, 2, 3, 4, 5, 6, 7, 8, 9, 10, 11, 12, 13, 14, 15, 16, 17, 18, 19, 20, 21, 22, 23, 24, 25, 26, 27, 28, 29, 30, 31], "kicked_atoms": [69, 78, 80], "direction_of_the_kick": [0, 0, 1], "moves_of_over_0.2_Å_by_the_end_of_the_trial_at_6.135_eV": {"Si 45": [-0.11, 0.1, -0.14], "Si 50": [-0.11, 0.14, -0.19], "Si 53": [-0.14, 0.11, -0.17], "Si 60": [0.16, 0.27, -0.37], "Si 61": [-0.26, -0.15, -0.39], "Si 66": [-0.21, -0.29, -0.06], "Si 68": [0.3, 0.21, -0.05], "Si 69": [-0.67, 0.29, 3.52], "H 73": [0.35, -0.32, -0.22], "H 74": [0.15, 0.06, 0.12], "H 75": [-0.25, -0.41, -0.08], "H 76": [0.27, -0.25, 0.41], "H 77": [0.41, 0.22, -0.08], "H 78": [-2.25, 2.6, 3.6], "F 80": [1.04, -0.64, 3.37]}}, "run_times": ["r²SCAN relaxation in VASP (82 atoms): 399 s on 32 vCPUs (AMD EPYC).", "single point in VASP (r²SCAN), 6 runs (79 to 82 atoms): 43 to 594 s each on 32 vCPUs (AMD EPYC, Intel Xeon).", "single points of a free atom or molecule in VASP, in several spin states (r²SCAN), 3 runs (3 atoms): 46 to 50 s each on 16 vCPUs (AMD EPYC, Intel Xeon).", "a leg of a r²SCAN trajectory in VASP, 6 runs (82 atoms): 354 to 4,569 s each on 32 vCPUs (AMD EPYC, Intel Xeon).", "single points in VASP (r²SCAN, r²SCAN+rVV10, PBEsol, RPBE), 2 runs (79 to 82 atoms): 122 to 296 s each on 32 vCPUs (AMD EPYC).", "single points of a free atom or molecule in VASP, in several spin states (r²SCAN, r²SCAN+rVV10, PBEsol, RPBE) (3 atoms): 62 s on 16 vCPUs (AMD EPYC).", "r²SCAN single point in VASP, with Bader's charges by critic2 (82 atoms): 100 s on 32 vCPUs (AMD EPYC).", "single points in VASP (r²SCAN, HSE06), 2 runs (79 to 82 atoms): 764 to 902 s each on 32 vCPUs (AMD EPYC).", "single points of a free atom or molecule in VASP, in several spin states (r²SCAN, HSE06) (3 atoms): 46 s on 16 vCPUs (Intel Xeon)."]}